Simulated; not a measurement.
{"formula": "HgZn3Te4", "space_group": "Pmn2_1", "property": "point defect", "of": {"defect": "Li on Zn's site", "site": ["Zn", "4b", 0.2496, 0.335, 0.4935]}, "method": {"name": "HSE06 supercell at one k-point, with the atoms held where r²SCAN+rVV10 left them after a search in PBEsol, and corrected for its size", "program": "VASP 6.6.1, with our DFT code for the band gap and the permittivities, and pydefect 0.10.1 for the correction", "known_error": "Only two deep acceptors' levels were checked, which were 0.06 and 0.13 eV deeper than measured."}, "notes": ["Only the nearest neighbours are listed, so longer bonds may be left out.", "A shallow level's depth isn't the hybrid's own, since the model takes its mass and permittivity from the study in r²SCAN.", "The remaining notes are on the crystal's structure and ground state.", "Without spin–orbit coupling, a narrow gap in r²SCAN+rVV10 of a compound of Sb, Te, Hg or Tl can be too wide as well as too narrow.", "With spin–orbit coupling a gap in r²SCAN+rVV10 is usually too narrow, so it needn't be nearer the real one than the gap without."], "caution": "Some of these results are doubtful; see the notes after them.", "structure": {"cell": {"a": 8.719, "b": 7.549, "c": 7.193}, "sites": [["Hg", "2a", 0, 0.1658, 0], ["Zn", "2a", 0, 0.8273, 0.4953], ["Zn", "4b", 0.2496, 0.335, 0.4935], ["Te", "2a", 0, 0.1617, 0.3906], ["Te", "2a", 0, 0.8155, 0.8617], ["Te", "4b", 0.2388, 0.6594, 0.3604]], "relaxed_in": "r²SCAN+rVV10", "starting_structure": "a calculated one from the Alexandria database"}, "values": {"host_band_gap_eV": 1.64, "stable_charges": [0, -1], "transition_levels": [{"charges": "0/-1", "above_valence_band_eV": 0.05, "below_conduction_band_eV": 1.59, "kind": "shallow acceptor"}]}, "ground_state": {"method": "r²SCAN+rVV10", "program": "our DFT code", "energy_above_hull_meV_per_atom": 9, "magnetic_order": "none"}, "notes_on_the_results": {"notes": ["Charges from +1 to −1 were calculated, in a supercell of 48 atoms whose images lie 10.4 Å apart. There, at one mean-value k-point, away from Γ, VASP relaxed nine defect structures with PBEsol, and then, with r²SCAN+rVV10, the best at each charge that the defect held. A relaxation stops, often at its first step in the second functional, once it is predicted to gain under 4 meV more in the first or 8 meV in the second, and that gain is counted. One that runs out of steps may have up to 50 meV left. The size correction (after Kumagai and Oba) uses a static permittivity of 11.6 to 12.3 by axis. Of two sites it is on the one that is lowest at a charge of −1, by 0.03 eV in PBEsol. Its other charges were started only there, and on another site its levels may differ.", "VASP then ran HSE06 on two of the defect's structures and on the perfect cell, with the atoms held. Those are the states that were stable in r²SCAN or might become so, and the hybrid hasn't tested any other charge. The valence-band top is the perfect cell's highest level, moved by r²SCAN's step from its k-point to the true top, and the gap of 1.6 eV is HSE06's by our DFT code. These values leave out spin–orbit coupling, which narrows the ground state's gap by 0.25 eV.", "As the Fermi level rises through the gap, the defect's charge goes from 0 to −1. (0/−1) is shallow: no deeper state of its hole was found, and a hydrogen-like model with a calculated band mass of 0.51 free-electron masses binds it by roughly 0.049 eV. No positive state was found to be stable in the gap.", "Counting from the valence-band top, the study from r²SCAN+rVV10's energies, in the same gap, has (0/−1) shallow, about 0.049 eV from the valence-band top by a hydrogen-like model.", "At a charge of −1, it has 4 Te at 2.67 Å, where Zn had 4 Te at 2.64 Å.", "In HSE06 some of the charge is in a band at a charge of 0, so that state is left out.", "These further numbers aren't settled. A state at a charge of 0 isn't counted, since some of the charge is in a band. If it is counted, then by HSE06's own states, at 0 and −1, (0/−1) lies 0.02 eV above the valence-band top. The energy of so spread a hole depends on the cell. At its one k-point, the perfect crystal's highest filled level lies 0.25 eV below the valence-band top, and the hole gains up to 0.09 eV by exchange with itself."]}, "run_times": {"this_property": ["Our DFT code, r²SCAN single point, 2 runs (16 atoms): 12 s (24 k-points) and 52 s (96 k-points) on 4 vCPUs.", "Our DFT code, r²SCAN single point with band energies (16 atoms, 24 k-points, bands at 54 k-points): 18 s on 16 vCPUs (AMD EPYC).", "Our DFT code, r²SCAN single point with band energies, 2 runs (16 atoms): 21 s (54 k-points, bands at 4 k-points) and 34 s (24 k-points, bands at 9 k-points) on 4 vCPUs.", "Our DFT code, HSE06 single point with band energies (16 atoms, 36 k-points, bands at 2 k-points): 2.8 min on 32 vCPUs (AMD EPYC).", "Our DFT code, r²SCAN DFPT Γ-point phonons, permittivity and Born charges with their ground state (16 atoms, 48 k-points, 180-point k-mesh for the density and further k-points of its own for the field's response): 13 min on 16 vCPUs (Intel Xeon).", "pydefect, finite-size charge corrections, 9 runs: 2 to 3 s each on 4 vCPUs (AMD EPYC), summing to 22 s.", "Its runs, timed or not, include those on the perfect crystal, and the semilocal search for the defect's structures."]}}